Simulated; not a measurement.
{"formula": "RaBi2O4", "space_group": "C2/m", "property": "relaxed structure and formation energy", "method": {"name": "r²SCAN+rVV10", "program": "dft", "known_error": "On layered crystals in our tests, it missed measured formation enthalpies by 0.08 eV per atom and volumes by 1.9% on average."}, "notes": ["A learned potential took the relaxation's first steps, and DFT finished it. No distortion of lower symmetry was looked for, except any that an order of spins or orbitals brings, so the crystal may be unstable against one.", "The values with spin–orbit coupling rest on a further run, with no atom moved. All the others leave it out. In our tests on four compounds of Pb, formation energies lay 0.12 eV per atom below measured enthalpies on average without the coupling, and 0.03 below with it.", "The hull is built from a list of measured and predicted phases of these elements, in the same method. Most of those were relaxed by a learned potential and then loosely by DFT, which in a few left the potential's cell as it was.", "Without spin–orbit coupling, which lowers free atoms of Tl, Pb, Bi and Po, the cohesive energy is too high.", "A label such as Bi1 counts that element's sites, in the structure's order.", "The formation energy is relative to bcc Ra, rhombohedral Bi and O₂ molecules.", "Our list of phases has no other structure of this formula, so none was compared.", "Nearly all the compounds of Ra from which the hull is built are copies of like elements' compounds, so a missing competing phase is likelier than usual.", "Radium has no stable isotope, so this crystal is radioactive.", "Without spin–orbit coupling, a wide gap in r²SCAN+rVV10 of an oxide of Bi is typically within about 10% of the measured edge of absorption.", "With spin–orbit coupling a gap in r²SCAN+rVV10 is usually too narrow, so it needn't be nearer the real one than the gap without."], "caution": "Some of these results are doubtful; see the notes after them.", "values": {"formation_energy_eV_per_atom": -1.82, "energy_above_hull_meV_per_atom": 0, "cohesive_energy_eV_per_atom": 4.41, "band_gap_eV": 3.02, "gap_is_direct": true, "least_direct_gap_eV": 3.02, "density_g_per_cm3": 8.58, "volume_Å3_per_atom": 19.56, "magnetic_order": "none", "formation_energy_with_spin_orbit_eV_per_atom": -1.716, "band_gap_with_spin_orbit_eV": 2.84, "least_direct_gap_with_spin_orbit_eV": 2.85, "dimensions_of_bonding": 2, "is_polar": false, "nearest_neighbours_Å": {"Bi–O": 2.02, "Ra–O": 2.72}, "neighbours": {"Ra": "7 O at 2.72 to 3.02 Å [2 more O at 3.60 to 3.66 Å]", "Bi1 and Bi2": "4 O at 2.02 to 2.33 Å [BiO₄, all to one side, with angles of 73 to 147°]", "O1": "3 Bi (1 at 2.15 and 2 at 2.33 Å) and 1 Ra at 3.02 Å", "O2 and O3": "1 Bi at 2.02 to 2.03 Å and 3 Ra at 2.72 to 2.89 Å", "O4": "3 Bi (1 at 2.13 and 2 at 2.33 Å)"}, "shortest_distances_of_other_pairs_Å": {"Bi–Bi": 3.58, "Ra–Ra": 3.7, "Ra–Bi": 3.8}, "lowest_mixture_of_other_formulas": [{"formula": "Ra2Bi2O5", "space_group": "P2_1/c", "share_of_atoms": 0.643, "formation_energy_eV_per_atom": -2.082, "structure_is_by_analogy": true}, {"formula": "Bi2O3", "space_group": "P2_1/c", "share_of_atoms": 0.357, "formation_energy_eV_per_atom": -1.346, "structure_is_from": "the Materials Project"}], "energy_above_that_mixture_meV_per_atom": -1}, "structure": {"cell": {"a": 19.815, "b": 4.47, "c": 6.186, "beta": 90.95}, "sites": [["Ra", "4i", 0.2309, 0, 0.2685], ["Bi", "4i", 0.0974, 0, 0.8204], ["Bi", "4i", 0.4316, 0, 0.7394], ["O", "4i", 0.0815, 0, 0.164], ["O", "4i", 0.1994, 0, 0.8396], ["O", "4i", 0.3405, 0, 0.5834], ["O", "4i", 0.404, 0, 0.0708]], "relaxed_in": "r²SCAN+rVV10", "before_relaxation": {"source": "a guess, made by putting other elements into another crystal's structure, with its cell estimated from like compounds, by learned potentials and a fit to DFT's volumes", "space_group": "C2/m", "cell": {"a": 19.712, "b": 4.456, "c": 7.057, "beta": 98.03}, "sites": [["Ra", "4i", 0.2472, 0, 0.2529], ["Bi", "4i", 0.0877, 0, 0.8679], ["Bi", "4i", 0.4199, 0, 0.7406], ["O", "4i", 0.0886, 0, 0.1727], ["O", "4i", 0.1913, 0, 0.8721], ["O", "4i", 0.3205, 0, 0.613], ["O", "4i", 0.4065, 0, 0.0383]]}}, "notes_on_the_results": {"notes": ["The crystal's relaxation moved far from the starting structure.", "Through its 7 O, Ra shares edges with 6 Ra and 3 Bi, and corners with 3 Bi. Through its 4 O, Bi1 shares edges with 1 Ra and 2 Bi, and corners with 2 Ra and 2 Bi (Bi–O–Bi 146°). Through its 4 O, Bi2 shares edges with 2 Ra and 2 Bi, and corners with 1 Ra and 2 Bi (Bi–O–Bi 147°).", "The strongest bonds, judged by their lengths, form layers, and the shortest contact between those is Bi–O at 3.44 Å.", "No moments survive from a start with parallel spins.", "The band gap is direct, at a point near k = (0.05, 0.34, −0.5). Here k is in the reciprocal axes of the conventional cell."]}, "run_times": {"relaxation_and_ground_state": ["The learned potential PET-MAD, first guess at the structure, which DFT may not use (14 atoms): 10 s on 4 vCPUs (AMD EPYC).", "r²SCAN+rVV10 single point, 2 runs (14 atoms): 19 s (25 k-points) and 61 s (36 k-points, spin-polarised) on 4 vCPUs (AMD EPYC).", "r²SCAN+rVV10 relaxation, 3 runs (14 atoms): from 33 s (36 k-points, 2 steps) to 4.5 min (36 k-points, 26 steps) on 16 vCPUs (Intel Xeon), summing to 6.2 min.", "r²SCAN+rVV10 single point with band energies, 3 runs (14 atoms, 36 k-points): from 13 s (bands at 31 k-points) to 29 s (bands at 95 k-points) on 16 vCPUs (Intel Xeon), summing to 57 s.", "r²SCAN+rVV10+SOC single point with band energies, 2 runs (14 atoms, 25 k-points): 39 s (bands at 13 k-points) and 3.6 min (with a search for the band edges over many further k-points) on 16 vCPUs (AMD EPYC).", "Together these used 3.1 vCPU-hours."]}}